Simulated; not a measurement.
{"formula": "CeRhAl", "space_group": "Pnma", "property": "Bader charges", "method": {"name": "r²SCAN, with Bader's analysis of the density", "program": "our DFT code", "known_error": "In our tests on over 100 crystals, our DFT code's and VASP's mean charges of an element differed by 0.01 e in the median, and by about 0.3 e at most, in perchlorates, where our DFT code's match a calculation with all the electrons."}, "notes": ["Sites are numbered by element in the order of the structure's list, and are given only where an element's atoms differ by 0.05 e or more.", "A Bader charge is not an oxidation state: in a salt it's usually smaller, and in an alloy it also counts how the atoms share the space.", "Our own script averages the atoms' charges, and gives any maximum of the density on a bond between two like atoms of a non-metal or metalloid to those atoms.", "Electrons between the atoms, as in an electride, count as an atom's unless the density has a maximum there.", "The remaining notes are on the crystal's structure and ground state.", "r²SCAN leaves the 4f electron of trivalent Ce at the Fermi level, which can make an insulator a metal. A partly filled 4f shell has several states in r²SCAN, and a calculation can end in one that is up to 0.1 eV per atom above the lowest.", "r²SCAN can give a metal moments that are too large, or that the real one lacks, and can choose the wrong order."], "caution": "The crystal's structure or ground state is in some doubt; see the notes after the results.", "structure": {"cell": {"a": 7.108, "b": 4.236, "c": 15.767}, "sites": [["Ce", "4c", 0.026, 0.25, 0.2201], ["Ce", "4c", 0.1536, 0.25, 0.4403], ["Rh", "4c", 0.2114, 0.25, 0.0777], ["Rh", "4c", 0.2664, 0.25, 0.8174], ["Al", "4c", 0.0069, 0.25, 0.9392], ["Al", "4c", 0.1481, 0.25, 0.6499]], "relaxed_in": "r²SCAN", "starting_structure": "a calculated one from the Materials Project"}, "values": {"mean_charges_e": {"Ce": 1.28, "Rh": -2.4, "Al": 1.12}, "charges_of_unlike_sites_e": {"Rh1": -2.81, "Rh2": -1.99, "Al1": 1.29, "Al2": 0.95}, "mean_basin_volumes_Å3": {"Ce": 20.4, "Rh": 27.8, "Al": 11.2}}, "ground_state": {"method": "r²SCAN", "program": "our DFT code", "energy_above_hull_meV_per_atom": 0, "magnetic_order": "ferromagnetic", "kind_of_order_is_decided_in_this_method": false}, "notes_on_the_results": {"notes": ["The remaining notes are on the crystal's structure and ground state.", "The magnetic order is undecided, since the lowest states are too close to rank with confidence."]}, "run_times": {"this_property": ["Our DFT code, r²SCAN single point with Bader charges, with its SCF unconverged (24 atoms, 216 k-points, spin-polarised): 8.9 min on 16 vCPUs (AMD EPYC).", "Our DFT code, r²SCAN single point with Bader charges (24 atoms, 216 k-points, spin-polarised): 21 min on 32 vCPUs (AMD EPYC).", "Together these used 14 vCPU-hours."]}}